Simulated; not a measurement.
{"material": "amorphous Ge₃₄In₅Te₆₁", "family": "selector and phase-change alloys", "design": {"base": "Te", "second": "Ge", "second_percent": 34, "third": "In", "third_percent": 5, "fourth": null, "fourth_percent": 0}, "nominal_atomic_percent": {"Ge": 34.0, "In": 5.0, "Te": 61.0}, "method": "One cell of this glass, which learned potentials quenched from the melt and DFT then relaxed. One cell's values scatter about the glass's. The melts were cooled under a load, which was chosen to bring six trial glasses near their measured densities. So fast a quench leaves more disorder than a real glass has, and the composition may really crystallise or unmix. VASP then calculated the cells in r²SCAN+rVV10 at one k-point, without spin. A cell counts as relaxed if no force is over 0.15 eV/Å. A learned potential proposes how the ions follow a strain or a field, and directions in which it slides are pinned. That can leave one cell's modulus a fifth too high. The moduli are Voigt's averages, an upper bound. Neighbours are counted within 0.4 Å of the sum of their covalent radii but not across four-membered rings, and their means are over the atoms. The mean bond length averages each kind of bond's median. The formation energy is from the elements' crystals and molecules, whose runs had their own cutoff and k-meshes, with no correction. The electrons' responses are plain r²SCAN's. The spectrum is of independent electrons on a finer mesh, with the empty bands raised by HSE06's shift. Tauc's line is fitted where α is 100,000 to 400,000 per cm. The index is at 1550 nm, from that spectrum alone. The index leaves out the defects' absorption, below the Tauc gap or under 0.25 eV in r²SCAN. A nearly gapless cell's index can be a fifth from the others'.", "check_against_measurements": {"summary": "Against measurements on chalcogenide films and glasses, this method's mean error, and its root-mean-square error in a change, were: density 3% low and 4% (32 cases, and 1 with no value); Young's modulus 14% low and 20% (32 cases); index 7% high and 11% (18 cases); dielectric constant κ 4% high and 24% (8 cases, and 2 with no value); Tauc gap 22% low and 29% (27 cases). Over amorphous materials of all sorts, they were 1% high and 2% for 50 bond lengths, and 1% high and 13% for 53 coordination numbers. Between like materials the Tauc gap did no better than predicting no change. There were too few cases to judge dielectric constant κ. No formation energy or thermal conductivity was compared.", "properties": {"density": {"bar": "met", "least_change_taken_as_resolved": "10%"}, "Young's modulus": {"bar": "missed, with an error in a change of 20%, against a bar of 13% and 44% for predicting no change", "least_change_taken_as_resolved": "22%"}, "refractive index": {"bar": "missed, with an error in a change of 11%, against a bar of 3.5% and 22% for predicting no change", "least_change_taken_as_resolved": "13%"}, "mean bond length": {"bar": "missed, with an error in a change of 2.7% among films, against a bar of 2% and 22% for predicting no change", "least_change_taken_as_resolved": "4%"}, "mean coordination number": {"bar": "missed, with an error in a change of 13% (15% among films), against a bar of 10% and 69% for predicting no change", "least_change_taken_as_resolved": "17%"}}, "failed": {"Tauc gap, between like materials": "an error in a change of 29%, against a bar of 9% and 24% for predicting no change"}}, "atoms_in_the_cell": {"Ge": 34, "In": 4, "Te": 61}, "density_g_per_cm3": 5.472, "youngs_modulus_gpa": 22.765, "mean_coordination": 2.889, "mean_bond_length_angstrom": 2.738, "formation_energy_ev_per_atom": 0.025, "bulk_modulus_gpa": 19.411, "shear_modulus_gpa": 8.725, "failures": [], "structure_from_the_learned_potential": {"cubic_cell_side_angstrom": 14.656, "positions_angstrom": {"Ge": [[7.18, 9.027, 8.237], [5.973, 0.39, 14.371], [9.716, 11.014, 11.861], [11.402, 4.915, 6.633], [7.747, 14.128, 11.462], [6.727, 11.667, 0.127], [10.378, 11.134, 1.175], [4.7, 5.62, 5.023], [2.382, 2.56, 12.716], [3.399, 4.076, 1.454], [9.925, 0.818, 1.446], [4.256, 0.083, 7.644], [1.752, 8.649, 4.401], [10.693, 7.242, 13.573], [2.739, 9.413, 14.61], [0.898, 14.057, 7.949], [9.606, 12.382, 8.256], [1.597, 14.363, 3.576], [6.073, 4.599, 8.716], [13.304, 10.28, 12.248], [4.914, 1.799, 3.709], [9.19, 3.813, 13.867], [13.428, 6.927, 4.263], [6.14, 0.113, 5.06], [5.775, 10.113, 5.274], [10.694, 8.352, 7.274], [13.463, 13.461, 1.207], [12.013, 11.464, 8.766], [11.57, 4.063, 1.879], [4.307, 2.47, 9.984], [0.062, 9.283, 7.661], [14.443, 7.907, 12.43], [14.427, 13.777, 11.504], [3.577, 6.315, 12.644]], "In": [[5.05, 7.559, 2.032], [12.835, 1.324, 4.48], [9.776, 5.692, 10.014], [11.179, 1.75, 8.116]], "Te": [[2.526, 10.112, 10.904], [7.298, 9.088, 0.417], [12.5, 10.213, 6.403], [8.388, 10.366, 6.3], [1.921, 3.7, 10.468], [3.579, 9.987, 2.348], [8.053, 6.504, 7.796], [13.914, 4.804, 2.777], [14.263, 13.729, 5.445], [7.75, 2.363, 1.01], [5.305, 5.481, 0.126], [2.668, 6.067, 3.373], [12.483, 13.447, 13.414], [5.677, 6.451, 10.669], [10.372, 2.482, 3.649], [13.817, 0.8, 9.537], [4.876, 12.48, 13.247], [0.854, 11.961, 1.705], [3.854, 5.47, 7.433], [7.309, 10.508, 10.551], [5.954, 12.946, 2.256], [1.795, 10.69, 6.171], [3.879, 1.27, 1.326], [3.483, 14.404, 10.099], [2.26, 1.835, 7.315], [13.377, 3.162, 6.63], [4.65, 8.868, 12.916], [8.186, 13.742, 3.806], [9.779, 5.858, 1.11], [6.314, 3.957, 3.802], [12.012, 9.359, 0.015], [0.094, 11.483, 9.83], [11.641, 2.513, 14.439], [6.538, 7.472, 4.457], [1.244, 11.296, 13.588], [1.826, 0.02, 13.016], [12.792, 5.844, 12.677], [12.217, 6.339, 8.692], [1.219, 3.927, 14.548], [9.198, 3.622, 6.918], [10.853, 6.794, 4.827], [6.964, 12.907, 9.042], [1.26, 7.312, 14.596], [10.295, 13.487, 10.765], [0.34, 6.818, 6.344], [10.597, 2.924, 10.713], [6.596, 1.267, 7.345], [14.116, 9.097, 3.089], [11.325, 9.378, 10.294], [8.832, 9.737, 2.711], [9.027, 12.845, 14.308], [2.436, 2.296, 4.565], [11.686, 12.542, 2.926], [1.601, 7.513, 10.466], [8.267, 6.916, 12.08], [4.305, 13.021, 5.638], [4.709, 9.439, 7.633], [14.377, 1.138, 2.02], [7.914, 2.135, 10.952], [5.05, 2.569, 12.633], [10.271, 14.267, 6.516]]}}, "structure_relaxed_by_dft": {"cubic_cell_side_angstrom": 14.814, "positions_angstrom": {"Ge": [[7.335, 9.472, 8.322], [5.941, 0.181, 0.11], [10.037, 11.256, 12.102], [11.464, 4.99, 6.702], [7.978, 14.433, 11.512], [6.729, 11.758, 0.222], [10.759, 11.508, 1.235], [4.507, 6.079, 4.914], [2.45, 2.069, 12.63], [3.289, 4.137, 1.223], [9.665, 0.711, 1.76], [4.303, 0.413, 7.728], [1.311, 8.446, 4.322], [11.098, 6.836, 13.496], [2.638, 9.565, 14.577], [1.188, 14.699, 8.339], [10.01, 12.664, 8.547], [1.517, 14.612, 3.968], [5.955, 5.2, 8.534], [13.418, 10.034, 12.444], [4.767, 2.029, 3.835], [9.424, 3.568, 13.951], [13.253, 6.919, 4.048], [5.986, 0.203, 4.981], [5.693, 10.417, 5.495], [10.854, 8.538, 7.356], [13.556, 13.579, 1.689], [12.453, 11.682, 8.782], [11.528, 3.87, 1.95], [5.289, 1.666, 10.587], [0.241, 9.392, 7.526], [14.584, 7.763, 12.585], [14.305, 13.677, 11.591], [3.67, 6.406, 12.499]], "In": [[5.405, 7.768, 1.707], [12.466, 0.901, 4.715], [9.896, 5.445, 9.867], [11.802, 1.84, 8.516]], "Te": [[2.273, 10.139, 10.973], [7.659, 9.222, 0.317], [12.738, 10.369, 6.44], [8.345, 10.76, 6.266], [3.2, 3.395, 10.378], [3.705, 10.016, 2.112], [8.066, 6.975, 7.887], [13.867, 4.779, 2.628], [14.563, 14.141, 6.029], [7.713, 2.415, 0.94], [5.297, 5.54, 14.749], [2.592, 6.365, 3.094], [12.644, 13.366, 14.09], [5.751, 6.739, 10.712], [10.211, 2.569, 3.858], [14.275, 1.157, 10.005], [4.958, 12.59, 13.388], [0.901, 12.078, 2.005], [3.732, 6.253, 7.333], [7.602, 10.793, 10.735], [5.775, 12.259, 2.631], [2.018, 10.484, 5.738], [3.791, 1.328, 1.498], [3.748, 14.27, 10.085], [2.541, 2.473, 7.556], [13.39, 3.21, 6.453], [4.521, 9.017, 12.826], [7.948, 13.929, 3.678], [9.942, 5.721, 0.89], [6.137, 4.221, 4.025], [11.796, 9.191, 14.418], [0.376, 11.861, 9.337], [11.692, 2.127, 0.044], [6.464, 7.82, 4.384], [0.738, 11.345, 14.069], [1.809, 14.372, 12.916], [13.184, 5.527, 12.612], [12.318, 6.531, 8.694], [1.281, 3.637, 14.319], [9.336, 3.779, 7.5], [10.76, 6.822, 4.879], [7.247, 13.126, 9.148], [1.293, 7.337, 14.712], [10.6, 13.733, 11.013], [0.108, 6.826, 6.106], [10.931, 2.87, 11.048], [6.801, 1.121, 7.293], [13.993, 9.124, 2.89], [11.539, 9.631, 10.315], [9.049, 9.85, 2.644], [8.978, 13.048, 14.651], [2.297, 2.383, 4.674], [11.652, 12.974, 3.402], [1.361, 7.607, 10.451], [8.836, 6.735, 12.154], [3.968, 13.473, 5.8], [4.826, 9.876, 7.975], [14.348, 1.138, 2.421], [8.149, 2.222, 10.565], [5.045, 2.159, 13.185], [10.418, 14.789, 6.927]]}}, "run_times": ["melt and quench on a learned NEP in LAMMPS, and an anneal on PET-MAD-S 1.6, 6 runs (99 to 101 atoms): 949 to 1,582 s each on 4 vCPUs (AMD EPYC).", "r²SCAN+rVV10 relaxation in VASP, 5 runs (99 to 101 atoms): 799 to 1,123 s each on 16 vCPUs (AMD EPYC, Intel Xeon).", "r²SCAN response to a field in VASP, with no result, 2 runs: 185 to 9,194 s each on 16 vCPUs (AMD EPYC).", "r²SCAN+rVV10 elastic constants in VASP, 5 runs (99 to 101 atoms): 889 to 1,671 s each on 16 vCPUs (AMD EPYC).", "HSE06 levels in VASP, 3 runs (99 to 101 atoms): 221 to 257 s each on 16 vCPUs (AMD EPYC).", "r²SCAN optical spectrum in VASP, 3 runs (99 to 101 atoms): 561 to 652 s each on 16 vCPUs (AMD EPYC, Intel Xeon).", "r²SCAN response to a field in VASP (101 atoms): 3,660 s on 16 vCPUs (AMD EPYC).", "r²SCAN+rVV10 force constants in VASP (101 atoms): 636 s on 16 vCPUs (AMD EPYC)."]}